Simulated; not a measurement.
{"formula": "Ti7VN8", "space_group": "Fm-3m", "property": "vacancy", "of": {"defect": "V vacancy", "ends_as": "Ti on V's site, 4.2 Å from a vacancy of Ti", "charge": 0}, "method": {"name": "r²SCAN supercell, relaxed in a fixed cell", "program": "dft", "known_error": "In 25 pure metals the vacancy's energy was 0.3 eV from the measured one on average and up to 1.1 eV off; no alloy or metallic compound was checked, and of magnetic compounds only two oxides, whose O vacancies were 0.3 and 0.9 eV too high."}, "notes": ["It is in a ferrimagnetic supercell of 96 atoms that repeats every 10.4 Å.", "In the compound the chemical potential of V is at most its element's, and wherever it is lower, the vacancy costs less by as much.", "The remaining notes are on the crystal's structure and ground state.", "r²SCAN can give a metal moments that are too large, or that the real one lacks, and can choose the wrong order."], "values": {"formation_energy_with_its_atom_put_in_its_element_eV": 1.68, "the_same_with_no_atom_moved_eV": 2.53, "element_as": "bcc V (space group Im-3m)", "change_of_net_moment_muB": -0.7}, "structure": {"cell": {"a": 8.452}, "sites": [["Ti", "4a", 0, 0, 0], ["Ti", "24d", 0, 0.25, 0.25], ["V", "4b", 0.5, 0.5, 0.5], ["N", "8c", 0.25, 0.25, 0.25], ["N", "24e", 0.249, 0, 0]], "relaxed_in": "r²SCAN", "starting_structure": "an ordered model of a disordered alloy, made by putting other elements into a structure from the Materials Project or the Crystallography Open Database and relaxing it with the learned potential PET-OMat"}, "ground_state": {"method": "r²SCAN", "program": "dft", "energy_above_hull_meV_per_atom": 5, "magnetic_order": "ferrimagnetic"}, "notes_on_the_results": {"notes": ["Relaxing moves the nearest atoms: 6 N by 0.02 Å inwards on average. One Ti atom moves into the empty site and leaves its own, so the defect is an antisite, 4.2 Å from a vacancy of Ti. The distances that shorten by 0.4 Å or more, to under 3.6 Å, are 1 N–Ti from 6.35 to 2.08 Å, 4 N–Ti from 4.73 to 2.11 Å, 4 Ti–Ti from 6.68 to 2.98 Å and 4 Ti–Ti from 5.18 to 2.99 Å.", "A learned potential (PET-OMat) gave DFT its first guess, and found no other low minimum by pushing the atoms around this vacancy. The potential also relaxed nearby atoms of other elements into the empty site. Only its lowest result was a further starting structure for DFT, with one Ti moved in from 4.2 Å away, though the nearest Ti lies at 3.0 Å. That led to the lowest form. No run began with a new bond between the anions around the site that the Ti left, which might lower the form with the moved Ti. A form with the site still empty could persist behind a barrier, which wasn't calculated. Such a search can miss a still lower form. Also relaxed: the same site from its first guess, 0.20 eV higher (its largest move is Ti's 0.07 Å)."]}, "run_times": {"this_property": ["The learned potential PET-OMat, relaxations of a supercell with a vacancy (95 atoms, 1 defect position): 46 s on 16 vCPUs (AMD EPYC).", "r²SCAN relaxation in a fixed cell, 3 runs (3×3×3 k-mesh, spin-polarised, 5 steps): from 96 s (95 atoms) to 17 min (96 atoms) on 16 vCPUs, summing to 32 min.", "r²SCAN single point, 4 runs (spin-polarised): from 58 s (95 atoms, 3×3×3 k-mesh) to 5.5 min (95 atoms, 180 k-points) on 16 vCPUs, summing to 12 min.", "r²SCAN single point (16 atoms, 162 k-points, spin-polarised): 43 s on 4 vCPUs (AMD EPYC).", "r²SCAN single point (95 atoms, 180 k-points, spin-polarised): 23 min on 32 vCPUs (Intel Xeon).", "Together these used 24 vCPU-hours.", "Its runs, timed or not, include those on the perfect crystal, but not any shared ones behind its element's energy.", "Besides those, the learned potential PET-OMat, relaxations with an atom of another element moved into the empty site: 13 min on 16 vCPUs (Intel Xeon), for 64 vacancies at once."]}}